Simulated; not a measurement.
{"formula": "Sc2WSi2", "space_group": "P4/mbm", "property": "Bader charges", "method": {"name": "r²SCAN, with Bader's analysis of the density", "program": "our DFT code", "known_error": "In our tests on over 100 crystals, our DFT code's and VASP's mean charges of an element differed by 0.01 e in the median, and by about 0.3 e at most, in perchlorates, where our DFT code's match a calculation with all the electrons."}, "notes": ["A Bader charge is not an oxidation state: in a salt it's usually smaller, and in an alloy it also counts how the atoms share the space.", "Our own script averages the atoms' charges, and gives any maximum of the density on a bond between two like atoms of a non-metal or metalloid to those atoms.", "Electrons between the atoms, as in an electride, count as an atom's unless the density has a maximum there.", "The values leave out spin–orbit coupling."], "structure": {"cell": {"a": 6.662, "c": 3.842}, "sites": [["Sc", "4g", 0.1766, 0.6766, 0], ["W", "2b", 0, 0, 0.5], ["Si", "4h", 0.371, 0.871, 0.5]], "relaxed_in": "r²SCAN", "starting_structure": "a calculated one from the Alexandria database"}, "values": {"mean_charges_e": {"Sc": 1.53, "W": -0.48, "Si": -1.29}, "mean_basin_volumes_Å3": {"Sc": 10.6, "W": 23.4, "Si": 20.4}}, "ground_state": {"method": "r²SCAN", "program": "our DFT code", "energy_above_hull_meV_per_atom": 84, "magnetic_order": "none"}, "run_times": {"this_property": ["Our DFT code, r²SCAN single point with Bader charges (10 atoms, 504 k-points): 23 s on 4 vCPUs (AMD EPYC)."]}}